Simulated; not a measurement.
{"formula": "La2Cu2P3", "space_group": "C2/m", "property": "surface energy and work function", "of": {"face": "(0 1 0)", "termination": "La2Cu2P3, with La2Cu2P3 at 2.05 Å beneath it as cut"}, "method": {"name": "r²SCAN on a slab", "program": "dft", "known_error": "In our r²SCAN tests, work functions were 0.2 eV too low on average and up to 0.7 (37 faces of 16 crystals), and five elements' mean surface energies within 21% of measurement; compounds' are untested."}, "notes": ["The surface stress is rough: in our test on one face of a metal, it went from 0.8 to 1.9 N/m with the mesh and the thickness.", "The cut breaks 14.4 La–P (2.93 to 3.21 Å), 8.6 La–Cu (3.17 to 3.49 Å), 5.8 Cu–P (2.36 to 2.47 Å) and 1.4 La–La (3.95 Å) bonds per nm², for the two new faces together.", "The slab is bare and stoichiometric. A learned potential (PET-OMat) chose its cut and starting positions, from which r²SCAN relaxed it. A reconstruction may have been missed, and no other thickness was tried."], "caution": "The crystal's structure or ground state is in some doubt; see the notes after the results.", "values": {"surface_energy_J_per_m2": 1.14, "work_function_eV": 3.52, "tensile_surface_stress_averaged_over_directions_N_per_m": 0.5, "outer_atoms_move_out_from_slab_middle_A": {"P": {"least": -0.14, "greatest": 0.04}, "La": {"least": -0.1, "greatest": 0.01}, "Cu": {"least": -0.47, "greatest": -0.34}}}, "structure": {"cell": {"a": 15.296, "b": 4.099, "c": 11.359, "beta": 126.9}, "sites": [["La", "4i", 0.1057, 0, 0.4368], ["La", "4i", 0.2389, 0, 0.8428], ["Cu", "4i", 0.084, 0, 0.1416], ["Cu", "4i", 0.4544, 0, 0.1777], ["P", "4i", 0.105, 0, 0.9517], ["P", "4i", 0.3503, 0, 0.7064], ["P", "4i", 0.4308, 0, 0.3794]], "relaxed_in": "r²SCAN", "starting_structure": "a calculated one from the Alexandria database", "slab": {"atoms": 70, "thickness_A": 10.2, "surface_cell": {"a": 11.36, "b": 12.42, "gamma": 79.9}}}, "ground_state": {"method": "r²SCAN", "program": "dft", "energy_above_hull_meV_per_atom": 19, "magnetic_order": "none"}, "notes_on_the_results": {"notes": ["The remaining notes are on the crystal's structure and ground state.", "The ground state's bands, in r²SCAN, touch or overlap only slightly, and that functional can close a real gap."]}, "run_times": {"this_property": ["The learned potential PET-OMat, first guess at the structure, which DFT may not use (14 atoms): 8 s on 4 vCPUs (Intel Xeon).", "The learned potential PET-OMat, screening and relaxations of candidate slabs, 3 runs (at most 112 atoms): from 30 s (1 face) to 5.0 min (14 faces) on 16 vCPUs, summing to 6.1 min.", "r²SCAN relaxation in a fixed cell, 3 runs (cell with vacuum): from 30 s (28 atoms, 45 k-points, 5 steps) to 61 s (70 atoms, 12 k-points, 6 steps) on 16 vCPUs (AMD EPYC), summing to 2.1 min.", "r²SCAN single point, 6 runs: from 32 s (28 atoms, 70 k-points, cell with vacuum) to 2.6 min (14 atoms, 800 k-points) on 16 vCPUs, summing to 8.7 min.", "Together these used 4.5 vCPU-hours.", "These runs were for 3 cuts of its faces together."]}}